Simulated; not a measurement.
{"material": "Au₃In with Ag on 7 of 18 Au sites", "family": "alloyed compounds of solder joints and wire bonds", "design": {"compound": "Au3In", "pad_additive": "Ag", "pad_percent": 40, "solder_additive": "none", "solder_percent": 50}, "formula": "Au11Ag7In6", "started_from": "a measured structure of the plain compound (Zeitschrift für Metallkunde 50, 442, 1959; Crystallography Open Database 1510500)", "space_group_of_that_start": "Pmmn", "method": "r²SCAN, at 0 K, with the cell and atoms relaxed and without spin–orbit coupling", "check_against_measurements": {"summary": "For plain compounds the change of volume passed its check against diffraction, where differences between two missed by 1.6 percentage points (root mean square, 106 crystals), or 2.1 for those of Fe and Co (19). So did an additive's effect on it in alloys without Fe or Co, missing by 0.8 in 10 series. The heat was compared with calorimetry on 52 crystals, and on 11 additions, whose effects it missed by 3.7 kJ for each mole of atoms, against a bar of 2.5, and the energy above rivals is unchecked.", "properties": {"change of volume": {"bar": "missed, with an error in an additive's effect of 1.01 percentage points in alloys with Fe or Co, the only ones that missed, against a bar of 1 and 1.7 for predicting no change", "least_change_taken_as_resolved": "2.2 percentage points"}, "heat of reaction": {"bar": "missed, with an error in a change of 11 kJ for each mole of atoms, against a bar of 8 and 27 for predicting no change", "least_change_taken_as_resolved": "11.1 kJ/mol of atoms"}}}, "warnings": "The compound is in the lowest of the ordered structures that were tried, which isn't always the one that is known, and it may form only when hot or under pressure. Most measured compounds of Cu, Ni, Fe and Co give out more heat than is calculated, so a positive heat needn't mean that one doesn't form. The rivals are the elements and a list of binary compounds, calculated in the same way, with no solid solutions or ternary compounds. Phonons aren't tested.", "volume_change_on_forming_from_the_solid_elements_percent": -6.36, "heat_of_formation_kJ_per_mole_of_atoms": -14.64, "energy_above_its_rivals_kJ_per_mole_of_atoms": -1.37, "rivals_lowest_mixture_by_shares_of_the_atoms": {"Ag": 0.292, "Au3In2": 0.375, "Au7In3": 0.333}, "largest_move_of_an_atom_on_relaxing_angstrom": 0.13, "largest_strain_of_the_cells_shape_percent": 4.8, "passes_the_test_of_stability": true, "test_of_stability": "On relaxing, no atom moves by over 0.6 Å and the cell's shape strains by at most 12%. The crystal also lies at most 5 kJ for each mole of atoms above its rivals, or, if the compound without additives already lies above its own rivals, at most 5 kJ more than that.", "volume_cubic_angstrom_per_atom": 18.399, "density_g_per_cm3": 13.578, "structure_before_relaxing": {"cell_angstrom": [[7.0934, 0.0, 0.0], [3.2453, 6.9016, 0.0], [0.6028, 1.4731, 9.1064]], "symbols": ["Ag", "Ag", "Au", "Au", "Ag", "Au", "In", "In", "Ag", "Ag", "Au", "Au", "Au", "Au", "In", "In", "Ag", "Ag", "Au", "Au", "Au", "Au", "In", "In"], "fractional_positions": [[0.88667, 0.05667, 0.94333], [0.11333, 0.44333, 0.05667], [0.30533, 0.72233, 0.02767], [0.36133, 0.44433, 0.30567], [0.472, 0.389, 0.861], [0.528, 0.111, 0.139], [0.72, 0.39, 0.11], [0.28, 0.11, 0.89], [0.55333, 0.72333, 0.27667], [0.78, 0.11, 0.39], [0.972, 0.389, 0.361], [0.028, 0.111, 0.639], [0.13867, 0.05567, 0.19433], [0.19467, 0.77767, 0.47233], [0.38667, 0.05667, 0.44333], [0.94667, 0.77667, 0.22333], [0.22, 0.39, 0.61], [0.44667, 0.77667, 0.72333], [0.63867, 0.05567, 0.69433], [0.69467, 0.77767, 0.97233], [0.80533, 0.72233, 0.52767], [0.86133, 0.44433, 0.80567], [0.05333, 0.72333, 0.77667], [0.61333, 0.44333, 0.55667]]}, "structure_after_relaxing": {"cell_angstrom": [[6.9022, 0.0471, -0.1015], [3.202, 7.114, 0.1579], [0.4672, 1.7923, 9.0655]], "symbols": ["Ag", "Ag", "Au", "Au", "Ag", "Au", "In", "In", "Ag", "Ag", "Au", "Au", "Au", "Au", "In", "In", "Ag", "Ag", "Au", "Au", "Au", "Au", "In", "In"], "fractional_positions": [[0.87879, 0.06231, 0.94145], [0.12104, 0.43762, 0.05859], [0.29749, 0.72187, 0.01949], [0.37126, 0.43616, 0.30827], [0.46155, 0.39553, 0.85587], [0.53623, 0.1099, 0.14185], [0.71298, 0.39325, 0.10667], [0.28867, 0.10155, 0.89712], [0.54468, 0.72718, 0.27116], [0.78863, 0.1029, 0.39617], [0.96169, 0.39374, 0.35599], [0.03939, 0.10596, 0.64309], [0.13244, 0.05515, 0.19097], [0.20655, 0.77103, 0.48016], [0.37692, 0.06163, 0.43825], [0.96031, 0.76969, 0.22875], [0.21186, 0.39486, 0.60723], [0.45714, 0.77395, 0.72629], [0.62392, 0.071, 0.69465], [0.70458, 0.77255, 0.97759], [0.79705, 0.72587, 0.52071], [0.86674, 0.44188, 0.81068], [0.03445, 0.73557, 0.76966], [0.62562, 0.43883, 0.55934]]}, "additives_sites": "One ordered arrangement, the lowest that the learned potential PET-MAD found on relaxing candidates. It also gave the starting volume.", "unused_percentage": "Where the design's additive is \"none\", nothing is added, and the percentage beside it has no effect.", "run_times": ["search of arrangements with the learned potential PET-MAD (24 atoms): 103 s on 16 vCPUs (AMD EPYC).", "r²SCAN relaxation of the cell (24 atoms): 438 s on 16 vCPUs (AMD EPYC).", "r²SCAN relaxation of the cell (24 atoms): 649 s on 60 vCPUs (AMD EPYC).", "r²SCAN bands in the DFT code (24 atoms): 127 s on 60 vCPUs (AMD EPYC)."]}